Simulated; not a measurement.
{"formula": "Mg4AgAu15", "space_group": "P4/mmm", "property": "optical response and colour of a metal", "method": {"name": "r²SCAN", "program": "dft", "known_error": "In our tests on 21 metals, its reflectance near 633 nm missed the measured one by 4 percentage points in the median, but by 19 to 28 in copper, TiN and AuAl₂, and in an earlier test by 38 in VN."}, "notes": ["The spectrum is that of independent particles, without local fields or spin–orbit coupling. The free electrons' damping isn't calculated, but taken as 0.1 eV. The transitions between bands are smeared by 0.1 eV, and their lifetimes, which would smooth peaks and dips, are left out.", "A reflectance is a flat surface's at normal incidence, and the colour is that of its mirror reflection in daylight. They and ε are means over polarisations. The film is free-standing and has that mean ε, and the sunlight is AM1.5G. The sphere is far smaller than the wavelength, and a value for a range is a mean over photon energy. The dip is the lowest clear local minimum from 390 to 750 nm, and its place is only rough.", "r²SCAN puts the filled d bands of Au too high, so any transitions from them begin too low, in a true metal by some tenths of an eV.", "The lowest plasmon is taken as the first energy at which ε₁ rises through zero with an ε₂ under 2, or under 5 if that zero is sharp."], "structure": {"cell": {"a": 4.107, "c": 20.531}, "sites": [["Mg", "2g", 0, 0, 0.1992], ["Mg", "2g", 0, 0, 0.4], ["Ag", "1a", 0, 0, 0], ["Au", "1c", 0.5, 0.5, 0], ["Au", "2e", 0, 0.5, 0.5], ["Au", "2h", 0.5, 0.5, 0.2007], ["Au", "2h", 0.5, 0.5, 0.4001], ["Au", "4i", 0, 0.5, 0.1016], ["Au", "4i", 0, 0.5, 0.3002]], "relaxed_in": "r²SCAN", "starting_structure": "a calculated one from the Alexandria database"}, "values": {"unscreened_plasma_energy_of_free_electrons_eV": 7.64, "least_unscreened_plasma_energy_over_polarisations_eV": 7.33, "polarisation_of_plasmon_and_onset": "none, as they are those of the mean ε", "lowest_plasmon_eV": null, "interband_onset_eV": null, "reflectance_percent": {"450 nm": 52, "550 nm": 64, "633 nm": 79, "650 nm": 82}, "permittivity_at_633_nm": {"ε1": -12, "ε2": 5.7}, "dip_in_reflectance": {"wavelength_nm": 480, "reflectance_percent": 50}, "interband_ε2": {"0.5 eV": 62, "0.75 eV": 30, "1 eV": 13, "1.25 eV": 7.0, "1.5 eV": 4.5, "2 eV": 5.2, "3 eV": 8.6, "5 eV": 4.2}, "plasmonic_quality_−ε1/ε2_at_633_nm": 2.1, "colour_CIELAB": {"L*": 85, "a*": 7, "b*": 13, "C*": 15}, "sunlight_absorbed_by_an_opaque_piece_percent": 20, "daylight_through_a_10_nm_film_percent": 46, "width_of_hyperbolic_range_eV": 0.0, "absorption_of_a_small_sphere_in_water_um2_per_um3": {"400 to 700 nm": 27, "700 to 1350 nm": 1.3}, "mean_interband_ε2_from_800_to_2500_nm": 19}, "ground_state": {"method": "r²SCAN", "program": "dft", "energy_above_hull_meV_per_atom": 14, "magnetic_order": "none"}, "notes_on_the_results": {"notes": ["The free electrons' plasma energy is 7.64 eV (7.8 across c and 7.3 along c). The mean ε₁ first rises through zero at 6.34 eV, but with an ε₂ of 3.5 that is too damped to count as a plasmon. With such a loss a zero counts only if its width is under a fifth of its energy, and this one's width is more than that energy. The mean ε has no plasmon up to 23 eV.", "Up to 8 eV, the mean ε₂ of the transitions between bands has a local peak of 9.6 at 2.8 eV. It is already over 1 at 0.3 eV, the lowest energy that is looked at, so no onset is given.", "The absorption of a small sphere of it in water has no strong, clear peak between 0.5 and 5 eV, but rises to 93 μm² per μm³ by 5 eV. The sphere's plasmon needs ε₁ near −3.5 and a small ε₂."]}, "run_times": {"this_property": ["r²SCAN single point with independent-particle optics (20 atoms, 256 k-points, 128-point k-mesh for the optics, 282 bands, k·p interpolation between the k-points): 2.6 min on 16 vCPUs (Intel Xeon)."]}}